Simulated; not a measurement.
{"formula": "Ca3Al2P4", "space_group": "C2/c", "property": "point defect", "of": {"defect": "Ca vacancy", "site": ["Ca", "8f", 0.1206, 0.3708, 0.972]}, "method": {"name": "r²SCAN supercell at one k-point, searched from several starting structures in PBEsol, corrected for its size, and set against HSE06's band edges", "program": "VASP 6.6.1, with our DFT code for the band edges and the permittivity, and pydefect 0.10.1 for the correction", "known_error": "This sort of defect wasn't checked systematically, but donors' levels deeper than 0.1 eV were 0.4 eV from measured ones on average, and anion vacancies' 0.6 eV, and localised holes were up to 0.8 eV too deep; formation energies were 0.5 eV off for Schottky and Frenkel pairs, nearly all in halides, and a like calculation of neutral oxygen vacancies was 0.8 eV off."}, "notes": ["At a charge of 0 or above, the vacancy's holes can bond the anions around it in many ways. So further starting structures brought those anions together, or moved one towards the empty site. The most promising new structures, if any, were also relaxed in r²SCAN, and count where it finds them clearly lower. A still lower one isn't ruled out.", "Only the nearest neighbours are listed, so longer bonds may be left out.", "The remaining notes are on the crystal's structure and ground state.", "The gap in r²SCAN is typically 20 to 30% too narrow, by our tests."], "caution": "Some of these results are doubtful; see the notes after them.", "structure": {"cell": {"a": 12.631, "b": 9.821, "c": 6.46, "beta": 90.39}, "sites": [["Ca", "4e", 0, 0.0986, 0.25], ["Ca", "8f", 0.1206, 0.3708, 0.972], ["Al", "8f", 0.2037, 0.124, 0.5892], ["P", "8f", 0.1136, 0.3281, 0.4765], ["P", "8f", 0.1558, 0.0859, 0.9359]], "relaxed_in": "r²SCAN", "starting_structure": "a calculated one from the Materials Project"}, "values": {"host_band_gap_eV": 1.93, "stable_charges": null, "transition_levels": [{"charges": "0/-1", "above_valence_band_eV": null, "below_conduction_band_eV": null}, {"charges": "-1/-2", "above_valence_band_eV": 0.16, "below_conduction_band_eV": 1.77}], "formation_energy_with_fermi_level_at_valence_band_top_eV": {"0": null, "-1": 2.77, "-2": 2.93}, "formation_energy_with_fermi_level_in_mid_gap_eV": 1.0, "growth_for_these_energies": {"favours_the_defect": "most", "chemical_potentials_from_elements_at_0_K_eV": {"Ca": -2.43}, "in_equilibrium_with": ["solid AlP from the Materials Project", "solid Ca₅P₈ from the Materials Project"]}, "opposite_growth": {"chemical_potentials_from_elements_at_0_K_eV": {"Ca": -1.18}, "in_equilibrium_with": ["elemental Al", "solid Ca₃AlP₃ (structure by analogy)"], "adds_to_formation_energy_eV": 1.25}, "unpaired_electrons": {"-1": 1, "-2": 0}}, "ground_state": {"method": "r²SCAN", "program": "our DFT code", "energy_above_hull_meV_per_atom": 0, "magnetic_order": "none"}, "notes_on_the_results": {"notes": ["Charges from +2 to −2 were calculated, in a supercell of 54 atoms whose images lie 9.8 Å apart. There, at one mean-value k-point, away from Γ, VASP relaxed 35 defect structures with PBEsol, and then, with r²SCAN, the best at each charge that the defect held. A relaxation stops, often at its first step in the second functional, once it is predicted to gain under 4 meV more in the first or 8 meV in the second, and that gain is counted. One that runs out of steps may have up to 50 meV left. The size correction (after Kumagai and Oba) uses a static permittivity of 14 to 22 by axis. Of two sites it is on the one that is lowest at a charge of −2, by 0.15 eV in PBEsol. Its other charges were started only there, and on another site its levels may differ.", "Aligned by the mean electrostatic potential, HSE06's valence-band top lies 0.26 eV below r²SCAN's, and its conduction-band bottom 0.11 eV above r²SCAN's, whose gap is 1.56 eV with the supercell's settings. Unless it is said below, a deep level stays put while those edges move, so its depth changes by that edge's shift.", "The level (0/−1) isn't given: a further hole may well be held like the one before it, but this method can't show how deeply. At the level (−1/−2) the hole is localised on a single P (one with 2 Al and 3 Ca neighbours), though it is at the point of spreading. Its energy is taken from the orbital that it empties, in the distorted cell with that orbital filled, since r²SCAN would spread it out, and moves with the valence-band top from r²SCAN to HSE06. In our tests holes that spread this far over their neighbours came out 0.2 to 0.3 eV too deep in a cell of the usual size. So this acceptor may really be shallow.", "At a charge of −2, its 6 nearest P (at first 2.84 to 3.29 Å away) move by up to 0.2 Å outwards and 0.1 Å inwards, and its nearest Al (at first 3.36 Å away) moves about 0.1 Å inwards. At a charge of +2, one P atom nearby moves 1.8 Å towards the site, and then has 2 P at 2.28 Å and 1 Al at 2.47 Å. At a charge of −1 the defect has the localised hole. 40% of its orbital is on one P, with 20% in all on two more P nearby. The first P's 2 bonds to Al, of 2.34 Å, lengthen by 0.02 Å, and its 3 bonds to Ca, of 2.79 to 2.90 Å, lengthen by between 0.02 and 0.12 Å.", "The following capture's numbers are only for information, and aren't settled, since the carrier is loosely trapped, and in GaN such a one's emission came out 0.8 eV too low. At a charge of −1 the defect can capture an electron from the conduction-band bottom, which frees 1.77 eV. The atoms then move, by 2.1 amu^½ Å in mass-weighted distance, and give 0.43 eV to phonons, so the emission peaks at 1.34 eV. Of that relaxation, 0.14 eV is the correction for the cell's size, mostly for the ions' polarisation beyond it. The motion and its forces are only those within the cell. By the forces that set off that motion, the phonons' mean energy is 35 meV, and so the Huang–Rhys factor is 12. That makes the band 0.29 eV wide at half its height in the cold, and 0.38 eV at 300 K. The two states' parabolas cross 1.1 eV up, which is the classical barrier to capture without light. Any error in HSE06's gap passes into these energies.", "These further numbers aren't settled. By r²SCAN's own states, at +2, +1, 0 and −2, without the trapped one, (+2/−2) lies 0.15 eV above the valence-band top.", "Whether a charge more positive than 0 is stable isn't known, since that turns on an energy that this method can't give.", "These numbers aren't settled, and are only for information. The charges that came out stable are +2, −1 and −2. With the Fermi level at the valence-band top, the formation energy came out at 2.31 eV at a charge of +2, 3.09 eV at +1 and 2.75 eV or less at 0. A bound isn't a run's energy, but that of the next charge with a weakly bound carrier added. Counted from the valence-band top, the runs put the level (+2/−1) at 0.15 eV.", "With the Fermi level less than 0.47 eV below the conduction-band bottom its energy is below zero, so it would form until it had pushed the Fermi level back."]}, "run_times": {"this_property": ["Our DFT code, r²SCAN single point (18 atoms, 24 k-points): 9 s on 4 vCPUs (Intel Xeon Platinum 8375C).", "Our DFT code, HSE06 single point with band energies (18 atoms, 36 k-points, bands at 1 k-point): 3.3 min on 16 vCPUs (AMD EPYC).", "Our DFT code, r²SCAN single point with band energies (18 atoms, 50 k-points, bands at 4 k-points): 17 s on 4 vCPUs (Intel Xeon 6975P-C).", "Our DFT code, r²SCAN DFPT Γ-point phonons, permittivity and Born charges with their ground state (18 atoms, 48 k-points, further k-points of its own for the field's response): 5.5 min on 4 vCPUs (Intel Xeon 6975P-C).", "pydefect, finite-size charge corrections, 27 runs: 2 to 4 s each on 4 vCPUs (AMD EPYC), summing to 73 s.", "Its runs, timed or not, include those on the perfect crystal, and any on an element, but not those behind its hull of competing phases."]}}